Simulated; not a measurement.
{"formula": "Cs2NaAlAs2", "space_group": "Ibam", "property": "band gap", "method": {"name": "HSE06, without phonons or spin–orbit coupling, but for the values that name the coupling", "program": "dft", "known_error": "In our tests on 150 semiconductors to which it gave 1 to 4 eV, HSE06 missed the measured gap by 0.3 eV on average, and was up to about 1 eV too narrow in ionic ones."}, "notes": ["HSE06's band edges were sought on its k-mesh, at points where the ground state's bands lie at or near their edges, and where its own levels pointed to a narrower gap. So a place that symmetry doesn't fix is usually taken from those bands, and is only rough.", "Coordinates of k are in the reciprocal axes of the conventional cell."], "structure": {"cell": {"a": 6.856, "b": 16.257, "c": 6.558}, "sites": [["Cs", "8j", 0.2264, 0.176, 0], ["Na", "4a", 0, 0, 0.25], ["Al", "4b", 0.5, 0, 0.25], ["As", "8j", 0.2002, 0.4161, 0]], "relaxed_in": "r²SCAN+rVV10", "starting_structure": "a calculated one, made by putting other elements into a structure from the Materials Project or the Crystallography Open Database and relaxing it with the learned potential PET-OMat"}, "values": {"band_gap_eV": 2.08, "gap_type": "indirect", "valence_top_at": "near k = (0.38, 0.07, 0)", "conduction_bottom_at": "Γ", "least_direct_gap_eV": 2.29, "least_direct_gap_at": "Γ", "band_gap_with_spin_orbit_eV": 2.08}, "ground_state": {"method": "r²SCAN+rVV10", "program": "dft", "energy_above_hull_meV_per_atom": 0, "band_gap_eV": 1.75, "magnetic_order": "none"}, "notes_on_the_results": {"notes": ["Spin–orbit coupling doesn't change the gap in r²SCAN on this structure, and so is taken not to change HSE06's."]}, "run_times": {"this_property": ["HSE06 single point with band energies (12 atoms, 32 k-points, bands at 8 k-points): 21 s on 16 vCPUs (AMD EPYC).", "r²SCAN single point, 2 runs (12 atoms): 5 s (32 k-points) and 10 s (120 k-points) on 4 vCPUs.", "r²SCAN single point with band energies (12 atoms, 32 k-points, bands at 61 k-points): 9 s on 16 vCPUs (AMD EPYC).", "r²SCAN single point with band energies, 2 runs (12 atoms, 32 k-points): 11 s (bands at 11 k-points) and 15 s (bands at 15 k-points) on 4 vCPUs (Intel Xeon).", "r²SCAN+SOC single point with band energies (12 atoms, 32 k-points, with a search for the band edges over many further k-points): 17 s on 16 vCPUs (AMD EPYC).", "Together these used 15 vCPU-minutes.", "Of these, the runs added for a study of the band edges with spin–orbit coupling (methods run: r²SCAN, r²SCAN+SOC) used 9.7 vCPU-minutes.", "A calculation may also rest on runs that weren't added for it."]}}